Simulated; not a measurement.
{"formula": "La6SiSb2Se3", "space_group": "C2/m", "property": "optical response and colour of a metal", "method": {"name": "r²SCAN+rVV10", "program": "dft", "known_error": "In our tests on 21 metals, its reflectance near 633 nm missed the measured one by 4 percentage points in the median, but by 19 to 28 in copper, TiN and AuAl₂, and in an earlier test by 38 in VN."}, "notes": ["The spectrum is that of independent particles, without local fields or spin–orbit coupling. The free electrons' damping isn't calculated, but taken as 0.1 eV. The transitions between bands are smeared by 0.1 eV, and their lifetimes, which would smooth peaks and dips, are left out.", "A reflectance is a flat surface's at normal incidence, and the colour is that of its mirror reflection in daylight. They and ε are means over polarisations. The film is free-standing and has that mean ε, and the sunlight is AM1.5G. The sphere is far smaller than the wavelength, and a value for a range is a mean over photon energy.", "r²SCAN+rVV10 misplaces the f levels of La, so the transitions from or to them are unreliable.", "The lowest plasmon is taken as the first energy at which ε₁ rises through zero with an ε₂ under 2, or under 5 if that zero is sharp. The strongest peak of energy loss can lie far higher."], "values": {"unscreened_plasma_energy_of_free_electrons_eV": 3.34, "least_unscreened_plasma_energy_over_polarisations_eV": 3.2, "polarisation_of_plasmon_and_onset": "none, as they are those of the mean ε", "lowest_plasmon_eV": 1.0, "interband_onset_eV": null, "width_of_clear_window_above_plasmon_eV": 0.0, "reflectance_percent": {"450 nm": 33, "550 nm": 31, "633 nm": 29, "650 nm": 29}, "permittivity_at_633_nm": {"ε1": 7.2, "ε2": 6.0}, "interband_ε2": {"0.5 eV": 4.8, "0.75 eV": 1.8, "1 eV": 1.7, "1.25 eV": 3.8, "1.5 eV": 5.5, "2 eV": 6.0, "3 eV": 7.9, "5 eV": 7.9}, "colour_CIELAB": {"L*": 62, "a*": -2, "b*": -2, "C*": 3}, "sunlight_absorbed_by_an_opaque_piece_percent": 66, "daylight_through_a_10_nm_film_percent": 49, "width_of_hyperbolic_range_eV": 0.0, "absorption_of_a_small_sphere_in_water_um2_per_um3": {"400 to 700 nm": 12, "700 to 1350 nm": 9.2}, "mean_interband_ε2_from_800_to_2500_nm": 3.1}, "structure": {"cell": {"a": 19.28, "b": 4.443, "c": 8.858, "beta": 102.55}, "sites": [["La", "4i", 0.1616, 0, 0.0744], ["La", "4i", 0.1634, 0, 0.5886], ["La", "4i", 0.5021, 0, 0.7623], ["Si", "2a", 0, 0, 0], ["Sb", "4i", 0.3328, 0, 0.6655], ["Se", "2c", 0, 0, 0.5], ["Se", "4i", 0.3316, 0, 0.1661]], "relaxed_in": "r²SCAN+rVV10", "starting_structure": "a guess, made by putting other elements into a known structure and scaling its cell"}, "ground_state": {"method": "r²SCAN+rVV10", "program": "dft", "energy_above_hull_meV_per_atom": 27, "magnetic_order": "none"}, "notes_on_the_results": {"notes": ["The free electrons' plasma energy is 3.34 eV (3.4 along b, 3.4 at 12° from a and 3.2 at 25° from c). With the transitions between bands, the lowest plasmon lies at 1.00 eV, where the mean ε₁ rises through zero and ε₂, with the free electrons' part, is 2.8. With such a loss a zero counts only if its width is under a fifth of its energy, and this one's width is 0.18 eV, which depends on the assumed damping.", "Up to 8 eV, the mean ε₂ of the transitions between bands has a local peak of 8.3 at 2.8 eV. It is already over 1 at 0.3 eV, the lowest energy that is looked at, so no onset is given. It is over 1 at the plasmon, so no clear window, in which it would stay under 1, opens there.", "Between 0.5 and 5 eV, a small sphere of it in water absorbs with its most prominent peak at 0.91 eV, where its cross-section for each volume is 32 μm² per μm³ and ε is −4.0 + 2.5i for the polarisation that absorbs most. By 5 eV that cross-section has risen further, to 42. The sphere's plasmon needs ε₁ near −3.5 and a small ε₂.", "From 6.49 eV to 6.86 eV, ε₁ is negative for one polarisation and positive for another, and that is the widest of several such stretches. But to count as hyperbolic it has to be larger in size than ε₂ in both, and no such range is 0.05 eV wide. Within that stretch it comes nearest at 6.62 eV, where ε is −0.72 + 7.5i at 40° from c and 0.66 + 7.3i at 27° from a."]}, "run_times": {"this_property": ["r²SCAN+rVV10 single point with independent-particle optics (12 atoms, 200 k-points, 100-point k-mesh for the optics, 247 bands, k·p interpolation between the k-points): 77 s on 16 vCPUs (AMD EPYC)."]}}